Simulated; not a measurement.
{"formula": "SrAg2TiF8", "space_group": "P2/m", "property": "refractive index and optical absorption", "method": {"name": "r²SCAN by independent particles, moved to HSE06's gap, without excitons, local fields, phonons or spin–orbit coupling", "program": "dft", "known_error": "In our tests on 54 crystals with direct gaps over 1.2 eV, it missed the refractive index measured below the gap by 3% on average, while Abbe numbers were about a quarter too high, and absorption near the edge was often only half the measured."}, "notes": ["The onsets share the error of HSE06's gap. In our tests on nine compounds of Cu with an early transition metal, HSE06 was usually too wide, by 0.3 eV on average, and in two such oxides of Ag it was within 0.25.", "Coordinates of k are in the reciprocal axes of the conventional cell.", "The remaining notes are on the crystal's structure and ground state.", "r²SCAN puts Cu's and Ag's filled d levels too high, so such a compound's gap is typically 1 to 2 eV too narrow, and can close."], "caution": "Some of these results are doubtful; see the notes after them.", "structure": {"cell": {"a": 4.372, "b": 7.307, "c": 5.617, "beta": 95.18}, "sites": [["Ag", "2i", 0, 0.2542, 0], ["Sr", "1g", 0.5, 0, 0.5], ["Ti", "1h", 0.5, 0.5, 0.5], ["F", "2m", 0.0106, 0, 0.2595], ["F", "2n", 0.141, 0.5, 0.2956], ["F", "4o", 0.3763, 0.3069, 0.6942]], "relaxed_in": "r²SCAN", "starting_structure": "a calculated one from the Alexandria database"}, "values": {"refractive_index_at_long_wavelengths": 1.64, "electronic_permittivity": 2.68, "refractive_index_at_589_nm": 1.67, "refractive_index_at_589_nm_by_polarisation": {"at 29° from a": 1.64, "along b": 1.66, "at 34° from c": 1.71}, "birefringence_at_long_wavelengths": 0.063, "birefringence_at_589_nm": 0.076, "abbe_number": 25, "onset_of_direct_absorption_at_1_per_μm_eV": 3.58, "onset_above_band_gap_eV": 0.12, "onset_of_direct_absorption_at_10_per_μm_eV": 3.81, "direct_absorption_at_589_nm_per_μm": 0, "efficiency_of_an_ideal_solar_cell_0.5_μm_thick_by_direct_absorption_percent": 0.9}, "ground_state": {"method": "r²SCAN", "program": "dft", "energy_above_hull_meV_per_atom": 64, "magnetic_order": "none"}, "notes_on_the_results": {"notes": ["Every transition is moved up by 1.54 eV, which makes the least direct gap 3.55 eV, as in HSE06. The band gap in HSE06 is 3.45 eV, and without phonons nothing is absorbed between the two.", "The transition across r²SCAN's least direct gap, at the zone-boundary point k = (0.5, 0, 0), is weak: its Kane energy 2|p|²/m is 0.02 eV, as a mean over polarisations. No transition at that point up to 3.0 eV higher has a mean Kane energy of 1 eV.", "Some polarisation reaches 1 per μm at 3.55 eV, and at 3.72 eV all of them do, a spread of 0.16 eV. The first polarisation lies along b and the last nearly perpendicular to the bc plane, 90° apart.", "Up to 11 eV, the mean ε₂, smoothed by 0.1 eV, has 5 peaks, of which the lowest in energy and the most prominent are 0.98 at 3.9 eV, 0.81 at 4.9 eV, 2.3 at 8.3 eV and 2.4 at 10.4 eV.", "Spin–orbit coupling, which is left out, narrows the band gap by 0.05 eV, and may move the onsets by as much."]}, "run_times": {"this_property": ["HSE06 single point with band energies (12 atoms, 48 k-points, bands at 5 k-points): 13 s on 16 vCPUs (AMD EPYC).", "r²SCAN single point with independent-particle optics (12 atoms, 90 k-points, 106 bands, k·p interpolation between the k-points): 66 s on 4 vCPUs (AMD EPYC).", "r²SCAN single point with independent-particle optics (12 atoms, 90 k-points, 1 k-point for the optics, 28 empty bands): 18 s on 4 vCPUs (AMD EPYC).", "Together these used 9.1 vCPU-minutes."]}}